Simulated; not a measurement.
{"formula": "ErCuSn", "space_group": "P6_3/mmc", "property": "Mössbauer parameters", "of": {"nucleus": "119Sn"}, "method": {"name": "r²SCAN", "program": "our DFT code", "known_error": "In our tests its isomer shifts missed 27 measured ones by 0.12 mm/s on average, and its splittings were typically a quarter off, and too large for tin(II)."}, "notes": ["The parameters are for atoms at rest. Velocities are for the γ ray of 23.87 keV. The splitting has the sign of eQVzz, for the excited level's tabulated quadrupole moment Q of −132 mb (Stone, IAEA, INDC(NDS)-0833, 2021).", "The isomer shift is against CaSnO₃ or SnO₂, from the density at the nucleus by a straight line that is fitted to the measured shifts of 27 sites. How well it ranks similar crystals hasn't been tested. Any hyperfine field from the 4f moments of Er is left out.", "Spin–orbit coupling is left out, which can move the gradients at and beside Sn. In our tests it moved some heavy elements' by next to nothing, and Bi's in Bi₂Se₃ by over half.", "The remaining notes are on the crystal's structure and ground state.", "A real form can lie above another if it is made at high pressure or temperature. DFT can also misrank two forms, as r²SCAN puts rutile above anatase, and hcp Co above bcc.", "Er is calculated as trivalent, with its 4f electrons held in the core, so their moment and levels are left out. Its PAW file is pslibrary's, regenerated with an added f projector that was set by agreement with VASP.", "The ground state's values with spin–orbit coupling are our DFT code's without it, plus the changes that VASP finds in r²SCAN, since our DFT code can't add it with our PAW files that hold 4f electrons in the core."], "values": {"sites": {"Sn": {"isomer_shift_mm_per_s": 1.63, "quadrupole_splitting_mm_per_s": -0.33, "Vzz_1e21_V_per_m2": 4.0, "asymmetry": 0, "Vzz_axis": "along c"}}}, "structure": {"cell": {"a": 4.456, "c": 7.363}, "sites": [["Er", "2a", 0, 0, 0], ["Cu", "2c", "1/3", "2/3", 0.25], ["Sn", "2d", "1/3", "2/3", 0.75]], "relaxed_in": "r²SCAN", "starting_structure": "a calculated one from the Materials Project"}, "ground_state": {"method": "r²SCAN", "program": "our DFT code", "energy_above_hull_meV_per_atom": 80, "magnetic_order_without_4f_moments": "none"}, "notes_on_the_results": {"notes": ["By Löwdin's projections, Sn's valence shell holds 1.35 s and 3.46 p electrons, of which the p orbital along the axis of Vzz holds 1.16 electrons, and the two across it 1.15 each on average. These counts move charge from anions to cations, so they compare only between sites with like neighbours, and to about 0.03 electron. In our tests an imbalance of under 0.2 electron followed the gradient poorly. In a few test crystals an s electron was worth about +3.6 mm/s of shift, and a p electron −0.4.", "The remaining notes are on the crystal's structure and ground state.", "The crystal lies 80 meV per atom above another structure of this formula, one built by analogy with a form of ErAuSn, in space group F-43m."]}, "run_times": {"this_property": ["Our DFT code, r²SCAN single point with electric field gradients, 2 runs (6 atoms): 19 s (1,764 k-points) and 33 s (3,564 k-points) on 4 vCPUs (AMD EPYC).", "Our DFT code, r²SCAN single point (6 atoms, 847 k-points): 17 s on 4 vCPUs (AMD EPYC).", "Together these used 4.6 vCPU-minutes."]}}